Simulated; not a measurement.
{"formula": "Rb5BiO4F2", "space_group": "Amm2", "property": "relaxed structure and formation energy", "method": {"name": "r²SCAN+rVV10", "program": "dft"}, "notes": ["A learned potential took the relaxation's first steps, and DFT finished it. No distortion of lower symmetry was looked for, except any that an order of spins or orbitals brings, so the crystal may be unstable against one.", "The values with spin–orbit coupling rest on a further run, with no atom moved. All the others leave it out. In our tests on four compounds of Pb, formation energies lay 0.12 eV per atom below measured enthalpies on average without the coupling, and 0.03 below with it.", "The hull is built from a list of measured and predicted phases of these elements, in the same method. Most of those were relaxed by a learned potential and then loosely by DFT, which in a few left the potential's cell as it was.", "Without spin–orbit coupling, which lowers free atoms of Tl, Pb, Bi and Po, the cohesive energy is too high.", "A label such as Rb1 counts that element's sites, in the structure's order.", "The formation energy is relative to bcc Rb, rhombohedral Bi, O₂ molecules and F₂ molecules.", "Our list of phases has no other structure of this formula, so none was compared.", "The gap in r²SCAN+rVV10 is typically 20 to 30% too narrow, by our tests."], "values": {"formation_energy_eV_per_atom": -1.893, "energy_above_hull_meV_per_atom": 48, "cohesive_energy_eV_per_atom": 3.55, "band_gap_eV": 2.52, "gap_is_direct": true, "least_direct_gap_eV": 2.52, "density_g_per_cm3": 4.45, "volume_Å3_per_atom": 22.94, "magnetic_order": "none", "formation_energy_with_spin_orbit_eV_per_atom": -1.862, "band_gap_with_spin_orbit_eV": 2.55, "least_direct_gap_with_spin_orbit_eV": 2.55, "dimensions_of_bonding": 3, "is_polar": true, "nearest_neighbours_Å": {"Bi–O": 2.0, "Rb–O": 2.7, "Rb–F": 2.73}, "neighbours": {"Rb1": "2 O at 2.70 Å and 4 F (2 at 2.73 and 2 at 3.36 Å)", "Rb2": "2 F at 2.74 and 2.80 Å and 4 O (3 at 2.84 to 2.92 and 1 at 3.46 Å)", "Bi": "4 O (2 at 2.00 and 2 at 2.01 Å) [BiO₄ tetrahedron]", "O1": "1 Bi at 2.00 Å and 5 Rb (1 at 2.70, 2 at 2.85 and 2 at 3.46 Å)", "O2": "1 Bi at 2.01 Å and 4 Rb (2 at 2.84 and 2 at 2.92 Å)", "F": "6 Rb (5 at 2.73 to 2.80 and 1 at 3.36 Å)"}, "shortest_distances_of_other_pairs_Å": {"Rb–Rb": 3.57, "Rb–Bi": 3.79}, "lowest_mixture_of_other_formulas": [{"formula": "Rb3BiO4", "space_group": "P-1", "share_of_atoms": 0.667, "formation_energy_eV_per_atom": -1.452, "structure_is_by_analogy": true}, {"formula": "RbF", "space_group": "Fm-3m", "share_of_atoms": 0.333, "formation_energy_eV_per_atom": -2.916, "structure_is_from": "the Materials Project"}], "energy_above_that_mixture_meV_per_atom": 48}, "structure": {"cell": {"a": 8.152, "b": 10.212, "c": 6.613}, "sites": [["Rb", "2a", 0, 0, 0], ["Rb", "8f", 0.2558, 0.1839, 0.4906], ["Bi", "2b", 0.5, 0, -0.0059], ["O", "4c", 0.3011, 0, 0.1715], ["O", "4e", 0.5, 0.1564, 0.8106], ["F", "4d", 0, 0.2149, 0.7539]], "relaxed_in": "r²SCAN+rVV10", "before_relaxation": {"source": "a calculated one from the Alexandria database", "space_group": "Amm2", "cell": {"a": 8.112, "b": 11.038, "c": 6.763}, "sites": [["Rb", "2a", 0, 0, 0], ["Rb", "8f", 0.2567, 0.1845, 0.4975], ["Bi", "2b", 0.5, 0, 0.0118], ["O", "4c", 0.2987, 0, 0.195], ["O", "4e", 0.5, 0.1501, 0.8342], ["F", "4d", 0, 0.2033, 0.7672]]}}, "notes_on_the_results": {"notes": ["No moments survive from a start with parallel spins.", "The band gap is direct, at Γ."], "on_the_method": {"known_error": "On compounds with a large volume per atom in our tests, it missed measured formation enthalpies by 0.06 eV per atom and volumes by 1.7% on average. Its competing phases and elements may have used any of our builds. Put on one zero, their energies agreed within 0.13 meV per atom in nine of ten, but about one magnetic run in fifty ended in another state."}}, "run_times": {"relaxation_and_ground_state": ["The learned potential PET-MAD, first guess at the structure, which DFT may not use (12 atoms): 10 s on 4 vCPUs (Intel Xeon).", "r²SCAN+rVV10 single point, 3 runs (12 atoms): from 9 s (24 k-points) to 38 s (45 k-points, spin-polarised) on 4 vCPUs (Intel Xeon), summing to 70 s.", "r²SCAN+rVV10 relaxation (12 atoms, 45 k-points, 7 steps): 13 s on 16 vCPUs (Intel Xeon).", "r²SCAN+rVV10 single point with band energies (12 atoms, 45 k-points, bands at 53 k-points): 16 s on 16 vCPUs (Intel Xeon).", "r²SCAN+rVV10 single point with band energies (12 atoms, 45 k-points, bands at 4 k-points): 10 s on 4 vCPUs (Intel Xeon).", "r²SCAN+rVV10+SOC single point with band energies (12 atoms, 24 k-points, bands at 9 k-points): 22 s on 16 vCPUs (Intel Xeon).", "Together these used 20 vCPU-minutes."]}}